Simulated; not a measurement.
{"formula": "YbTe", "space_group": "Fm-3m", "property": "the elastic constants, and the bulk, shear and Young's moduli", "method": {"name": "small strains, starting from the crystal as relaxed in AM05", "program": "VASP 6.6.1", "run_in": "AM05", "as_run": ["VASP strained the relaxed crystal, in AM05."], "in_general": "The cell is strained slightly along each independent direction, its atoms are relaxed, and the elastic constants are read from the stresses, in the ground state's own method and magnetic order. The moduli are Hill's means for a dense polycrystal at 0 K. They say how a perfect crystal gives at first, and nothing of when it yields or breaks. Our DFT code, VASP or ABINIT gives the forces and stresses, and our own scripts fit the constants to them. Outside our DFT code they also relax the atoms, and they correct VASP's stress for its cutoff."}, "notes": ["VASP strained the relaxed crystal, in AM05."], "structure": {"cell": {"a": 6.172}, "sites": [["Yb", "4a", 0, 0, 0], ["Te", "4b", 0.5, 0.5, 0.5]], "relaxed_in": "AM05", "starting_structure": "a measured one from the Crystallography Open Database"}, "values": {"bulk_modulus_in_GPa": 43, "shear_modulus_in_GPa": 30, "Young's_modulus_in_GPa": 74}, "notes_on_the_results": {"notes": ["Elastic constants in GPa (atoms relaxed under strains of about 2%): C₁₁ = 116, C₁₂ = 5.8, C₄₄ = 19.9.", "A polycrystal, by Hill's mean: bulk modulus 42.6 GPa, shear modulus 30.3 GPa, Young's modulus 73.6 GPa, Poisson's ratio 0.21."]}, "run_times": {"this_calculation": ["The learned potential PET-OMat, finite-difference Hessian to precondition DFT's relaxation, 2 runs (2 atoms): 1 s each on 4 vCPUs (AMD EPYC).", "VASP, AM05 relaxation in a fixed cell for the elastic constants, 2 runs (2 atoms, 19×19×19 k-mesh, 1 step): 2.0 to 3.2 min each on 16 vCPUs.", "Together these used 84 vCPU-minutes."]}}